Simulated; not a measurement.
{"formula": "Mn3Rh4Al", "space_group": "Pmmm", "property": "magnetic moments under pressure", "method": {"name": "r²SCAN, from cells of slightly less and more volume with the shape and atoms relaxed, at 0 K", "program": "dft", "known_error": "In our tests of r²SCAN on three strongly magnetic metals, the net moment's fall with pressure was within 12% of the measured one in two of them, but three times too small in YFe₂, and in 29 crystals whose d ln m/d ln V was 1 or more, another meta-GGA found no magnetic order in half, and typically differed by a factor of two in the rest."}, "notes": ["r²SCAN can give V, Cr or Mn moments that are too large, or that the real metal lacks, and may then make it far too soft. In one test, on ten metals in which a third or more of the atoms were of those elements and had at least 1 μB, three bulk moduli were 24 to 43% below the measured ones, and the rest within 18%.", "The remaining notes are on the crystal's structure and ground state.", "r²SCAN can give a metal moments that are too large, or that the real one lacks, and can choose the wrong order.", "r²SCAN's large moments on Mn made several metals' volumes over 5% too large in our tests."], "values": {"log_moment_slope_with_log_volume": 0.37, "hydrostatic_bulk_modulus_GPa": 187}, "structure": {"cell": {"a": 3.037, "b": 4.248, "c": 8.54}, "sites": [["Mn", "1a", 0, 0, 0], ["Mn", "2r", 0, 0.5, 0.2487], ["Rh", "1f", 0.5, 0.5, 0], ["Rh", "1h", 0.5, 0.5, 0.5], ["Rh", "2s", 0.5, 0, 0.2579], ["Al", "1c", 0, 0, 0.5]], "relaxed_in": "r²SCAN", "starting_structure": "a calculated one from the Alexandria database"}, "ground_state": {"method": "r²SCAN", "program": "dft", "energy_above_hull_meV_per_atom": 0, "magnetic_order": "antiferromagnetic"}, "notes_on_the_results": {"notes": ["With 2% less and more volume (steps of 0.02 in ln V), and the shape and atoms relaxed, in the same magnetic order, the pressure changes by +3.92 and −3.54 GPa, which is a bulk modulus of 187 GPa. Each 1% of volume changes a by 0.32%, b by 0.34% and c by 0.34%.", "The integral of the spin density's size, which is 1.73 μB per atom, changes by −0.74% when squeezed and by +0.76% when stretched, so d ln m/d ln V is 0.37."]}, "run_times": {"this_property": ["r²SCAN relaxation in a fixed cell, 6 runs (16 atoms, 384 k-points, spin-polarised): from 29 s (2 steps) to 1.9 min (3 steps) on 16 vCPUs, summing to 7.7 min."]}}